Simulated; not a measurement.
{"formula": "Na2BiInS4", "space_group": "P2/m", "property": "electric field gradients and quadrupole couplings", "method": {"name": "r²SCAN", "program": "dft", "known_error": "In our tests on 74 crystals, 83 quadrupole couplings of various elements lay typically 10% from the measured ones, and within 25% four times in five, though small ones can be far off."}, "notes": ["The gradients are for atoms at rest. Vzz is the tensor's principal value of largest size. A coupling is the size of eQVzz/h, for the isotope's tabulated quadrupole moment Q (Stone, IAEA, INDC(NDS)-0833, 2021, and for Bi arXiv:2503.19488). A site's number counts its element's sites in the structure's order. The gradients are calculated with harder PAW data than usual, which can change the gradients at elements other than Bi by about a tenth.", "Spin–orbit coupling is left out, which can move the gradients at and beside Bi and In. In our tests it moved some heavy elements' by next to nothing, and Bi's in Bi₂Se₃ by over half."], "caution": "Some of these results are doubtful; see the notes after them.", "structure": {"cell": {"a": 6.843, "b": 3.931, "c": 7.07, "beta": 108.7}, "sites": [["Na", "1a", 0, 0, 0], ["Na", "1e", 0.5, 0.5, 0], ["Bi", "1f", 0, 0.5, 0.5], ["In", "1g", 0.5, 0, 0.5], ["S", "2m", 0.2602, 0, 0.7335], ["S", "2n", 0.2728, 0.5, 0.2759]], "relaxed_in": "r²SCAN", "starting_structure": "a calculated one from the Alexandria database"}, "values": {"sites": {"Na1": {"Vzz_1e21_V_per_m2": -0.115, "asymmetry": 0.35, "isotope": "23Na", "quadrupole_coupling_size_MHz": 0.288, "highest_NQR_line_MHz": 0.147}, "Na2": {"Vzz_1e21_V_per_m2": -0.28, "asymmetry": 0.48, "isotope": "23Na", "quadrupole_coupling_size_MHz": 0.703, "highest_NQR_line_MHz": 0.365}, "Bi": {"Vzz_1e21_V_per_m2": 2.92, "asymmetry": 0.29, "Vzz_axis": "at 54° to its shortest bond (to S)", "isotope": "209Bi", "quadrupole_coupling_size_MHz": 29.8, "highest_NQR_line_MHz": 4.94}, "In": {"Vzz_1e21_V_per_m2": 1.42, "asymmetry": 0.21, "isotope": "115In", "quadrupole_coupling_size_MHz": 26.6, "highest_NQR_line_MHz": 4.42}, "S1": {"Vzz_1e21_V_per_m2": 2.06, "asymmetry": 0.22, "isotope": "33S", "quadrupole_coupling_size_MHz": 3.47, "highest_NQR_line_MHz": 1.75}, "S2": {"Vzz_1e21_V_per_m2": -2.45, "asymmetry": 0.95, "isotope": "33S", "quadrupole_coupling_size_MHz": 4.11, "highest_NQR_line_MHz": 2.34}}}, "ground_state": {"method": "r²SCAN", "program": "dft", "energy_above_hull_meV_per_atom": 18, "magnetic_order": "none"}, "notes_on_the_results": {"notes": ["By Löwdin's projections, Bi's p orbital along the axis of Vzz holds 0.72 electrons, and the two across it 0.71 each on average. These counts move charge from anions to cations, so they compare only between sites with like neighbours, and to about 0.03 electron. In our tests an imbalance of under 0.2 electron followed the gradient poorly.", "Where the asymmetry is near 1, Vzz's sign and axis say little.", "The remaining notes are on the crystal's structure and ground state.", "Spin–orbit coupling narrows the gap in r²SCAN little, if at all. In our tests on such compounds of Pb, Bi or Po, that gap was typically 20 to 30% narrower than HSE06's, which may itself be too wide."]}, "run_times": {"this_property": ["r²SCAN single point with electric field gradients (8 atoms, 240 k-points, 800 eV cutoff): 18 s on 4 vCPUs (AMD EPYC).", "r²SCAN single point (8 atoms, 240 k-points): 7 s on 4 vCPUs (AMD EPYC).", "Together these used 1.7 vCPU-minutes."]}}